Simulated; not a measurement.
{"formula": "MgCo2Si", "space_group": "P4/mmm", "property": "optical response and colour of a metal", "method": {"name": "r²SCAN", "program": "dft", "known_error": "In our tests on 21 metals, its reflectance near 633 nm missed the measured one by 4 percentage points in the median, but by 19 to 28 in copper, TiN and AuAl₂, and in an earlier test by 38 in VN."}, "notes": ["The spectrum is that of independent particles, without local fields or spin–orbit coupling. The free electrons' damping isn't calculated, but taken as 0.1 eV. The transitions between bands are smeared by 0.1 eV, and their lifetimes, which would smooth peaks and dips, are left out.", "A reflectance is a flat surface's at normal incidence, and the colour is that of its mirror reflection in daylight. They and ε are means over polarisations. The film is free-standing and has that mean ε, and the sunlight is AM1.5G. The sphere is far smaller than the wavelength, and a value for a range is a mean over photon energy.", "These are the figures of the magnetic order that is given, and can change much with that order. The plasma energy and colour can be far off if the moments are false.", "The lowest plasmon is taken as the first energy at which ε₁ rises through zero with an ε₂ under 2, or under 5 if that zero is sharp. The strongest peak of energy loss can lie far higher. Over 8 eV ε₁ often grazes zero, so the plasmon can be many eV wide, and another zero could have counted. Its energy hasn't been tested against measurement.", "The remaining notes are on the crystal's structure and ground state.", "r²SCAN puts the magnetic metals Cr, Fe and Co too low in energy beside many of their compounds, so one that has been made can seem unstable, most of all where that element is among its competing phases.", "r²SCAN can give a metal moments that are too large, or that the real one lacks, and can choose the wrong order."], "values": {"unscreened_plasma_energy_of_free_electrons_eV": 4.1, "least_unscreened_plasma_energy_over_polarisations_eV": 3.9, "polarisation_of_plasmon_and_onset": "none, as they are those of the mean ε", "lowest_plasmon_eV": 19.04, "interband_onset_eV": null, "reflectance_percent": {"450 nm": 45, "550 nm": 55, "633 nm": 57, "650 nm": 57}, "permittivity_at_633_nm": {"ε1": -1.9, "ε2": 23}, "interband_ε2": {"0.5 eV": 15, "0.75 eV": 21, "1 eV": 26, "1.25 eV": 29, "1.5 eV": 26, "2 eV": 22, "3 eV": 9.7, "5 eV": 8.1}, "plasmonic_quality_−ε1/ε2_at_633_nm": 0.08, "colour_CIELAB": {"L*": 79, "a*": 0, "b*": 9, "C*": 9}, "sunlight_absorbed_by_an_opaque_piece_percent": 46, "daylight_through_a_10_nm_film_percent": 27, "width_of_hyperbolic_range_eV": 0.0, "absorption_of_a_small_sphere_in_water_um2_per_um3": {"400 to 700 nm": 19, "700 to 1350 nm": 4.9}, "mean_interband_ε2_from_800_to_2500_nm": 24}, "structure": {"cell": {"a": 2.782, "c": 6.083}, "sites": [["Mg", "1a", 0, 0, 0], ["Co", "2h", 0.5, 0.5, 0.288], ["Si", "1b", 0, 0, 0.5]], "relaxed_in": "r²SCAN", "starting_structure": "a calculated one from the Alexandria database"}, "ground_state": {"method": "r²SCAN", "program": "dft", "energy_above_hull_meV_per_atom": 60, "magnetic_order": "antiferromagnetic"}, "notes_on_the_results": {"notes": ["The free electrons' plasma energy is 4.10 eV (4.2 across c and 3.9 along c). The mean ε₁ first rises through zero at 0.68 eV, but with an ε₂ of 24 that is too damped to count as a plasmon. The lowest zero that is sharp, or has little loss, is the plasmon at 19.04 eV.", "Up to 8 eV, the mean ε₂ of the transitions between bands has local peaks of 29 at 1.2 eV, 9.2 at 4.7 eV and 10 at 6.7 eV. It is already over 1 at 0.3 eV, the lowest energy that is looked at, so no onset is given. A clear window, in which it stays under 1 just above the plasmon, is looked for only where the plasmon lies under 5 eV.", "At 633 nm, depending on the polarisation, it reflects 56% across c and 60% along c, a contrast of 4 points.", "Between 0.5 and 5 eV, a small sphere of it in water absorbs with its most prominent peak at 3.42 eV, where its cross-section for each volume is 37 μm² per μm³ and ε is −0.64 + 6.2i for the polarisation that absorbs most. By 5 eV that cross-section has risen further, to 47. The sphere's plasmon needs ε₁ near −3.5 and a small ε₂.", "From 4.88 eV to 5.39 eV, ε₁ is negative for one polarisation and positive for another, and that is the widest of several such stretches. But to count as hyperbolic it has to be larger in size than ε₂ in both, and no such range is 0.05 eV wide. Within that stretch it comes nearest at 5.28 eV, where ε is 3.0 + 7.0i across c and −0.31 + 7.9i along c."]}, "run_times": {"this_property": ["r²SCAN single point with independent-particle optics (8 atoms, 2,268 k-points, 51 empty bands, spin-polarised): 14 min on 16 vCPUs (AMD EPYC)."]}}